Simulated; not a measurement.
{"formula": "Sc4Ru2PdIn", "space_group": "R-3m", "property": "orbital make-up of the electronic states", "method": {"name": "r²SCAN, with Löwdin's projections of the states", "program": "our DFT code", "known_error": "In our tests on 61 crystals, our DFT code and VASP agreed within 0.05 eV on a centre and 1 point on a share nine times in ten, but another choice of orbitals often changes a share by 10 to 60% of itself, and typically moves a centre by 0.1 eV, or by 0.3 for an early metal's d and 0.7 for a metal's p."}, "notes": ["Our DFT code projects the states on free atoms' orbitals, made orthogonal by Löwdin's method, and our own script averages over energy, so counts and shares are approximate.", "A shell's centre is the mean energy of the middle 80% of its filled states, over all its element's atoms, and its marks are the means around their 10% and 90% points. Its count includes its share of the bonds, so a formally empty shell has one too.", "Energies are from the Fermi level, and states are counted down to −12 eV, or −17 for Sc 3d, In 5s and In 5p. A shell may have gaps between its marks, so its centre is a mean and needn't be a level. Weight in a distant band can pull a mark far out, and the centre too.", "Densities of states are of both spins, and are converged to about 5%, except beside narrow peaks and in dips. Those at the Fermi level are averaged over about 0.1 eV, so beside a steep edge they take in its tail.", "The rest of the states lies in shells that aren't named, such as most elements' outer s, or in no orbital, as between the atoms. Most metals' empty p shells aren't projected on, so their neighbours' counts and shares take in part of that weight.", "The d shell of Sc is wide enough to take in part of the neighbours' states, so its weight in the filled states and at the Fermi level can be too high.", "These states are calculated without spin–orbit coupling, which would split In 5p."], "values": {"filled_shells": {"Sc 3d": {"electrons_per_atom": 1.8, "centre_eV": -2.09, "lower_mark_eV": -4.3, "upper_mark_eV": -0.4}, "Ru 4d": {"electrons_per_atom": 7.5, "centre_eV": -1.98, "lower_mark_eV": -3.3, "upper_mark_eV": -1.2}, "Pd 4d": {"electrons_per_atom": 9.2, "centre_eV": -3.9, "lower_mark_eV": -4.3, "upper_mark_eV": -2.6}, "In 5s": {"electrons_per_atom": 1.2, "centre_eV": -6.42, "lower_mark_eV": -7.4, "upper_mark_eV": -3.2}, "In 5p": {"electrons_per_atom": 2.6, "centre_eV": -2.51, "lower_mark_eV": -4.3, "upper_mark_eV": -0.5}}, "states_at_the_fermi_level_per_eV_per_atom": 0.36, "mean_states_per_eV_per_atom_in_ranges_from_the_fermi_level": {"−1.5 to 0 eV": 0.56, "−0.3 to 0 eV": 0.55, "0 to 0.3 eV": 0.37, "0 to 1.5 eV": 0.68}, "shares_at_the_fermi_level_percent": {"Sc 3d": 43, "Ru 4d": 18, "In 5p": 13, "Pd 4d": 5, "In 5s": 1, "the rest": 21}, "states_at_the_fermi_level_per_eV_per_atom_of_its_element": {"Sc 3d": 0.31, "Ru 4d": 0.26, "Pd 4d": 0.14, "In 5s": 0.034, "In 5p": 0.37}}, "structure": {"cell": {"a": 4.657, "c": 22.94}, "sites": [["Sc", "6c", 0, 0, 0.1196], ["Sc", "6c", 0, 0, 0.3711], ["Ru", "6c", 0, 0, 0.249], ["Pd", "3a", 0, 0, 0], ["In", "3b", 0, 0, 0.5]], "relaxed_in": "r²SCAN", "starting_structure": "a calculated one from the Alexandria database"}, "ground_state": {"method": "r²SCAN", "program": "our DFT code", "energy_above_hull_meV_per_atom": 97, "magnetic_order": "none"}, "notes_on_the_results": {"notes": ["Within 1.5 eV of the Fermi level the density of states, per eV and atom and averaged over about 0.1 eV, is highest (1.07) at the upper end of that range. Within 1.5 eV of the Fermi level it is lowest (0.32) at −0.70 eV."]}, "run_times": {"this_property": ["Our DFT code, r²SCAN single point with density of states (8 atoms, 9×9×9 k-mesh, 17×17×17 k-mesh for the density of states): 23 s on 16 vCPUs (AMD EPYC)."]}}